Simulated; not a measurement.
{"layers_of": "CH3", "formula": "CH3", "series": "Only the coverage changes.", "face": "Ni(111)", "about": "Part of a network of reactions for the thermal atomic layer deposition of Ni on itself. The slab was cut from the crystal at rev-vdW-DF2's lattice (a = 3.497 Å), and is 6.1 Å thick, with its lowest 50% of atoms held. It's a magnet in rev-vdW-DF2, with up to 0.7 μB on an atom, and the learned potentials that proposed its structures take no spin. In rev-vdW-DF2's tests of this slab with Cl, CO and an adatom, a finer k-mesh than the energies' moved an energy of adsorption by up to 0.01 eV (0.8%), a wider cell (where the site was the same) by 0.007 eV (0.4%), and more held layers by 0.01 eV (0.6%), where the percentages are of those energies' mean size. r²SCAN+rVV10 makes the clean slab a stronger magnet than rev-vdW-DF2 does (0.81 μB an atom against 0.65), and can stand apart on it: counted from CH₄ and H₂, it puts a C atom 0.48 eV higher, against at most 0.13 on the pure metals without spin.", "method": "Plane-wave PAW DFT in our DFT code. rev-vdW-DF2 made the structures and vibrations, from starts that learned potentials proposed, and r²SCAN+rVV10, optB88-vdW and RPBE are single points on those structures. optB88-vdW is close kin to rev-vdW-DF2, so their agreement shows little. RPBE has no dispersion, so it binds large fragments too weakly, to the slab and to each other. A star marks what is adsorbed. Energies are electronic, with no zero-point energy unless they say so. PET-MAD ran with D3 dispersion. The slab is Ni64, with its lowest 32 atoms held, in a cell of 0.85 nm² by 22.5 Å, with a dipole correction. Its k-mesh is 2×2 shifted for structures and 3×3 shifted for energies, which are extrapolated from a Gaussian smearing of 0.2 eV. Each energy had a search for lower electronic states. rev-vdW-DF2's also tested for a magnet, and the other methods have spin only where it found one. Each layer is the lowest that was found with every copy whole and touching the slab, and with no atom of the slab over about 1.8 Å from its site. It has to repeat with the cell, so an order that doesn't fit is missed. Copies may not come within bonding distance, of about 1.25 single bonds, except by metal, Si or B atoms, or as bare P. Nothing here tests a layer against breaking up, or against a compound of the film.", "known_errors": ["Against 9 binding energies of H, O and small molecules on Ru, Rh and Ir, derived from measurements, the mean absolute error was 0.33 eV (29% of the mean size) in rev-vdW-DF2, 0.49 (43%) in r²SCAN+rVV10, 0.33 (29%) in optB88-vdW and 0.29 (25%) in RPBE. In rev-vdW-DF2, all of them were too strong. RPBE's error is mostly that of NH₃ and two alkanes, which it binds too weakly or not at all. In rev-vdW-DF2, 7 differences between them of over 0.2 eV (0.61 on average) were 25% off, and 100% had the right sign. So rev-vdW-DF2 missed our pass mark (0.2 eV and 25%, with differences under 50% off and 85% right in sign). Trends between faces are barely tested. No measured case had a halogen, a precursor or a large ligand, or was on Mo or a compound.", "Against the 7 densest layers seen in vacuum on Ru and Rh, the mean absolute error was 0.10 of a layer (17% of the mean size) in rev-vdW-DF2, 0.14 (23%) in r²SCAN+rVV10, 0.10 (17%) in optB88-vdW and 0.08 (14%) in RPBE. Ours end where one more molecule binds by under 30 kT, partly at assumed temperatures, and Cl's and Br's were 56% and 31% too dense in rev-vdW-DF2, though slow sticking may limit the measured ones. Against 2 measured falls of binding with coverage on Ru, the mean absolute error was 0.18 eV (41% of the mean size) in rev-vdW-DF2, 0.15 (34%) in r²SCAN+rVV10, 0.18 (40%) in optB88-vdW and 0.07 (16%) in RPBE. So rev-vdW-DF2 met our pass mark (20% in the layers, and 0.2 eV and 50% in the falls). No measured case was of a large ligand, or on Mo or a compound.", "For 42 random fragments and faces, a search twice as long from another seed differed by 0.010 eV a copy on average over 216 counts (4% of their mean change with coverage), and 0.24 at worst, where no atom of the slab had moved by over 0.8 Å. Where one had, it was 0.037 eV a copy on average over 69 counts (11% of their mean change with coverage), and 0.23 at worst.", "In 54 random cases with no spin in the narrower cells, VASP's r²SCAN+rVV10 gave the changes in a copy's mean energy with coverage within 0.011 eV of this program's on average (2.4% of their mean size), and 0.05 eV at worst."], "search": "At each count the learned potential PET-MAD began 80 to 96 relaxations, of ordered and random arrangements and of changes to the lowest. Another learned potential also ranked the lowest, with short anneals. DFT relaxed up to 4 of each count, and a lower one may exist.", "reaction": "CH3(g) → CH3*", "how_to_read": "A further copy's energy is the mean for those added since the row before. Structures have z from the clean slab's highest atom, and leave out H. Distances between copies leave out H. Only the last listed copy vibrates, with everything else still, and it needn't be a typical one.", "clean_face_in_rev-vdW-DF2": {"sides_Å": [[9.89, 0.0], [-4.95, 8.57]], "repeats_of_its_smallest_cell": 16, "work_function_eV": 5.33, "highest_atoms_Å": "Ni 1.24 0.71 -2.00; Ni 0.00 2.85 -2.00; Ni -1.23 5.00 -2.00; Ni -2.47 7.14 -2.00; Ni 3.71 0.71 -2.00; Ni 2.48 2.85 -2.00; Ni 1.24 4.99 -2.00; Ni 0.00 7.14 -2.00; Ni 6.18 0.71 -2.00; Ni 4.95 2.85 -2.00; Ni 3.71 4.99 -2.00; Ni 2.48 7.14 -2.00; Ni 8.66 0.71 -2.00; Ni 7.42 2.85 -2.00; Ni 6.18 4.99 -2.00; Ni 4.95 7.14 -2.00; Ni 0.00 0.00 0.00; Ni -1.23 2.14 0.00; Ni -2.47 4.28 0.00; Ni -3.71 6.42 0.00; Ni 2.47 0.00 0.00; Ni 1.24 2.14 0.00; Ni 0.00 4.28 0.00; Ni -1.23 6.42 0.00; Ni 4.95 0.00 0.00; Ni 3.71 2.14 0.00; Ni 2.47 4.28 0.00; Ni 1.24 6.42 0.00; Ni 7.42 0.00 0.00; Ni 6.18 2.14 0.00; Ni 4.95 4.28 0.00; Ni 3.71 6.42 0.00"}, "layers": [{"copies": 1, "per_nm²": 1.2, "each_further_copy_eV": {"rev-vdW-DF2": -2.19, "r²SCAN+rVV10": -2.16, "optB88-vdW": -2.07, "RPBE": -1.5, "range": "0.69 eV, 35% of their mean size (0.12 eV without RPBE)", "signs": "agree"}, "in_rev-vdW-DF2": {"copies_by_their_bonds": {"C to 3 Ni": 1}, "bonds_to_the_slab_Å": {"C–Ni": "2.10"}, "mean_bader_charge_e": -0.28, "work_function_eV": 4.89, "moment_of_the_cell_μB": {"clean": 41.45, "with_it": 40.86}, "largest_move_of_a_slab_atom_Å": 0.06, "the_last_copy's_wavenumbers_cm-1": "222 226 353 400 477 480 1176 1291 1292 2726 2780 2781", "structure_Å": "C 0.01 5.71 1.58"}}, {"copies": 3, "per_nm²": 3.5, "each_further_copy_eV": {"rev-vdW-DF2": -2.12, "r²SCAN+rVV10": -2.13, "optB88-vdW": -2.02, "RPBE": -1.42, "range": "0.71 eV, 37% of their mean size (0.11 eV without RPBE)", "signs": "agree"}, "mean_of_all_copies_eV": {"rev-vdW-DF2": -2.14, "r²SCAN+rVV10": -2.14, "optB88-vdW": -2.04, "RPBE": -1.45}, "in_rev-vdW-DF2": {"copies_by_their_bonds": {"C to 3 Ni": 3}, "bonds_to_the_slab_Å": {"C–Ni": "2.10 to 2.11"}, "to_the_nearest_other_copy_Å": "4.93", "mean_bader_charge_e": -0.31, "work_function_eV": 4.18, "moment_of_the_cell_μB": {"clean": 41.45, "with_it": 39.7}, "largest_move_of_a_slab_atom_Å": 0.06, "the_last_copy's_wavenumbers_cm-1": "215 223 346 389 466 481 1160 1294 1298 2735 2788 2791", "structure_Å": "C 0.01 5.70 1.59; C 2.48 1.43 1.59; C 7.43 1.43 1.59"}}, {"copies": 4, "per_nm²": 4.7, "each_further_copy_eV": {"rev-vdW-DF2": -2.06, "r²SCAN+rVV10": -2.17, "optB88-vdW": -1.96, "RPBE": -1.36, "range": "0.81 eV, 43% of their mean size (0.21 eV without RPBE)", "signs": "agree"}, "mean_of_all_copies_eV": {"rev-vdW-DF2": -2.12, "r²SCAN+rVV10": -2.15, "optB88-vdW": -2.02, "RPBE": -1.42}, "in_rev-vdW-DF2": {"copies_by_their_bonds": {"C to 3 Ni": 4}, "bonds_to_the_slab_Å": {"C–Ni": "2.10 to 2.11"}, "to_the_nearest_other_copy_Å": "4.94", "mean_bader_charge_e": -0.32, "work_function_eV": 3.9, "moment_of_the_cell_μB": {"clean": 41.45, "with_it": 39.08}, "largest_move_of_a_slab_atom_Å": 0.07, "the_last_copy's_wavenumbers_cm-1": "214 216 341 384 466 473 1152 1298 1300 2740 2793 2795", "structure_Å": "C 0.01 5.71 1.59; C 2.48 1.42 1.59; C 7.43 1.42 1.59; C 4.95 5.71 1.59"}}, {"copies": 5, "per_nm²": 5.9, "each_further_copy_eV": {"rev-vdW-DF2": -1.79, "r²SCAN+rVV10": -1.64, "optB88-vdW": -1.79, "RPBE": -1.16, "range": "0.63 eV, 39% of their mean size (0.15 eV without RPBE)", "signs": "agree"}, "mean_of_all_copies_eV": {"rev-vdW-DF2": -2.06, "r²SCAN+rVV10": -2.05, "optB88-vdW": -1.97, "RPBE": -1.37}, "in_rev-vdW-DF2": {"copies_by_their_bonds": {"C to 3 Ni": 4, "C to 1 Ni": 1}, "bonds_to_the_slab_Å": {"C–Ni": "1.95 to 2.13"}, "to_the_nearest_other_copy_Å": "3.79 to 3.82", "mean_bader_charge_e": -0.3, "work_function_eV": 4.02, "moment_of_the_cell_μB": {"clean": 41.45, "with_it": 39.35}, "largest_move_of_a_slab_atom_Å": 0.15, "the_last_copy_is_bonded": "C to 1 Ni", "the_last_copy's_wavenumbers_cm-1": "104 112 190 443 623 624 1096 1385 1386 2893 2976 2977", "structure_Å": "C 4.96 5.72 1.59; C -1.24 7.85 1.59; C 0.02 1.41 1.59; C 1.25 4.99 1.62; C 6.20 2.13 2.10"}}, {"copies": 6, "per_nm²": 7.1, "each_further_copy_eV": {"rev-vdW-DF2": -1.65, "r²SCAN+rVV10": -1.57, "optB88-vdW": -1.64, "RPBE": -0.91, "range": "0.74 eV, 51% of their mean size (0.08 eV without RPBE)", "signs": "agree"}, "mean_of_all_copies_eV": {"rev-vdW-DF2": -1.99, "r²SCAN+rVV10": -1.97, "optB88-vdW": -1.92, "RPBE": -1.3}, "in_rev-vdW-DF2": {"copies_by_their_bonds": {"C to 3 Ni": 4, "C to 1 Ni": 2}, "bonds_to_the_slab_Å": {"C–Ni": "1.96 to 2.18"}, "to_the_nearest_other_copy_Å": "3.20 to 3.61", "mean_bader_charge_e": -0.29, "work_function_eV": 4.12, "moment_of_the_cell_μB": {"clean": 41.45, "with_it": 39.41}, "largest_move_of_a_slab_atom_Å": 0.16, "the_last_copy_is_bonded": "C to 1 Ni", "the_last_copy's_wavenumbers_cm-1": "136 212 248 435 616 648 1112 1389 1401 2918 2994 3009", "structure_Å": "C -2.44 5.67 1.59; C -0.02 2.86 1.61; C 3.76 3.54 1.58; C 6.17 0.83 1.62; C 4.91 8.14 2.06; C 1.42 6.24 2.09"}}, {"copies": 7, "per_nm²": 8.3, "each_further_copy_eV": {"rev-vdW-DF2": -1.72, "r²SCAN+rVV10": -1.62, "optB88-vdW": -1.72, "RPBE": -0.96, "range": "0.76 eV, 50% of their mean size (0.10 eV without RPBE)", "signs": "agree"}, "mean_of_all_copies_eV": {"rev-vdW-DF2": -1.95, "r²SCAN+rVV10": -1.92, "optB88-vdW": -1.89, "RPBE": -1.25}, "in_rev-vdW-DF2": {"copies_by_their_bonds": {"C to 3 Ni": 4, "C to 1 Ni": 3}, "bonds_to_the_slab_Å": {"C–Ni": "1.96 to 2.22"}, "to_the_nearest_other_copy_Å": "3.21 to 3.76", "mean_bader_charge_e": -0.28, "work_function_eV": 4.23, "moment_of_the_cell_μB": {"clean": 41.45, "with_it": 39.27}, "largest_move_of_a_slab_atom_Å": 0.15, "the_last_copy_is_bonded": "C to 3 Ni", "the_last_copy's_wavenumbers_cm-1": "220 220 336 354 489 492 1153 1332 1335 2828 2883 2887", "structure_Å": "C -0.13 1.39 1.59; C 2.40 4.02 2.09; C 2.75 0.05 2.08; C 5.00 5.84 1.59; C 1.35 7.74 1.59; C 6.02 2.33 2.09; C -1.23 4.99 1.62"}}, {"copies": 8, "per_nm²": 9.4, "each_further_copy_eV": {"rev-vdW-DF2": -0.92, "r²SCAN+rVV10": -0.93, "optB88-vdW": -0.86, "RPBE": 0.07, "range": "1.00 eV, 144% of their mean size (0.07 eV without RPBE)", "signs": "differ, but only by RPBE's"}, "mean_of_all_copies_eV": {"rev-vdW-DF2": -1.82, "r²SCAN+rVV10": -1.79, "optB88-vdW": -1.76, "RPBE": -1.08}, "in_rev-vdW-DF2": {"copies_by_their_bonds": {"C to 1 Ni": 4, "C to 3 Ni": 4}, "bonds_to_the_slab_Å": {"C–Ni": "1.97 to 2.12"}, "to_the_nearest_other_copy_Å": "3.05", "mean_bader_charge_e": -0.26, "work_function_eV": 4.32, "moment_of_the_cell_μB": {"clean": 41.45, "with_it": 38.26}, "largest_move_of_a_slab_atom_Å": 0.16, "the_last_copy_is_bonded": "C to 3 Ni", "the_last_copy's_wavenumbers_cm-1": "286 314 365 475 502 521 1167 1326 1331 2848 2907 2914", "structure_Å": "C 4.77 4.38 2.11; C 2.30 0.10 2.11; C 8.48 2.24 2.11; C 1.06 6.53 2.11; C 3.76 7.82 1.53; C 1.28 3.54 1.53; C 4.99 1.40 1.53; C -2.42 5.68 1.53"}}, {"copies": 9, "per_nm²": 10.6, "each_further_copy_eV": {"rev-vdW-DF2": -0.15, "r²SCAN+rVV10": -0.01, "optB88-vdW": -0.1, "RPBE": 0.8, "range": "0.95 eV, 358% of their mean size (0.14 eV without RPBE)", "signs": "differ, but only by RPBE's"}, "mean_of_all_copies_eV": {"rev-vdW-DF2": -1.63, "r²SCAN+rVV10": -1.59, "optB88-vdW": -1.57, "RPBE": -0.87}, "in_rev-vdW-DF2": {"copies_by_their_bonds": {"C to 1 Ni": 4, "C to 2 Ni": 3, "C to 3 Ni": 2}, "bonds_to_the_slab_Å": {"C–Ni": "1.96 to 2.15"}, "to_the_nearest_other_copy_Å": "3.01 to 3.14", "mean_bader_charge_e": -0.25, "work_function_eV": 4.37, "moment_of_the_cell_μB": {"clean": 41.45, "with_it": 38.21}, "largest_move_of_a_slab_atom_Å": 0.21, "the_last_copy_is_bonded": "C to 1 Ni", "the_last_copy's_wavenumbers_cm-1": "254 276 294 417 641 647 1123 1401 1423 2996 3072 3103", "structure_Å": "C 5.56 3.26 1.73; C 3.72 0.71 1.60; C -1.22 3.56 1.54; C -3.16 6.42 2.05; C 7.17 0.45 2.05; C 3.72 6.41 2.18; C 0.60 1.02 1.72; C 0.07 6.41 1.73; C 2.22 3.81 2.05"}}, {"copies": 10, "per_nm²": 11.8, "mean_of_all_copies_eV": {"rev-vdW-DF2": -1.36, "r²SCAN+rVV10": -1.3, "optB88-vdW": -1.3, "RPBE": -0.62}, "in_rev-vdW-DF2": {"copies_by_their_bonds": {"C to 1 Ni": 3, "C to 2 Ni; H to 1 Ni": 3, "C to 2 Ni": 2, "C to 3 Ni": 2}, "bonds_to_the_slab_Å": {"C–Ni": "1.95 to 2.32", "H–Ni": "1.60 to 1.83"}, "to_the_nearest_other_copy_Å": "2.49 to 3.13", "mean_bader_charge_e": -0.26, "work_function_eV": 4.28, "moment_of_the_cell_μB": {"clean": 41.45, "with_it": 38.55}, "largest_move_of_a_slab_atom_Å": 1.51, "the_last_copy_is_bonded": "C to 1 Ni", "the_last_copy's_wavenumbers_cm-1": "179 228 332 393 753 825 1178 1407 1430 2943 3040 3048", "structure_Å": "C 5.01 6.57 1.82; C 5.58 0.75 1.73; C 8.70 1.00 1.61; C 3.98 3.50 1.53; C 7.13 4.04 2.16; C 2.32 6.44 1.78; C 0.48 3.72 1.94; C -2.76 8.96 2.00; C -1.05 6.53 2.21; C 1.95 2.38 3.49"}}], "denser_layers": "With 11 copies DFT's relaxations left no such layer: a copy broke up (3 starts); one of the slab's atoms left its site (3 starts); two copies came within bonding distance (1 start). Beyond 9 in the cell further copies are unbound against CH3(g) in every method, so those rows are forced packings. A real layer may saturate well before that, or take up more by rebuilding the face further.", "whether_the_methods_agree_on_further_copies": {"margin_eV": 0.05, "on_each_member's_sign": {"agree": 6, "disagree": 2}, "on_each_pair's_order": {"agree": 23, "disagree": 0, "too_close_to_tell": 5}}, "doubts": ["Some of these results are doubtful; see the notes after them."], "notes_on_the_results": {"doubts": ["With 10 in the cell, atoms of the slab move by up to 1.5 Å, which the listed structures don't show. So those energies include a lifting of atoms or a rebuilding of the face, which wasn't searched for itself. They can lie several eV a cell above the lowest, so no further copy's energy is listed between such a row and the next."]}, "run_times": ["a search for a fragment's layers with the learned potential PET-MAD (108 atoms): 4,002 s on 16 vCPUs (Intel Xeon).", "anneals by molecular dynamics, and relaxations with a learned potential, and not DFT, 10 runs (68 to 108 atoms): 90 to 180 s each on one shared H100.", "relaxations with a learned potential, and not DFT, 10 runs (68 to 108 atoms): 1 to 6 s each on one shared H100.", "rev-vdW-DF2 relaxation of a slab in our DFT code, 44 runs (64 to 108 atoms): 78 to 2,133 s each on 16 vCPUs (AMD EPYC, Intel Xeon).", "rev-vdW-DF2 single point on a slab in our DFT code, with a search for lower electronic states, 10 runs (64 to 100 atoms): 145 to 583 s each on 16 vCPUs (AMD EPYC, Intel Xeon).", "r²SCAN+rVV10 single point on a slab in our DFT code, with a search for lower electronic states, 9 runs (64 to 100 atoms): 367 to 1,888 s each on 16 vCPUs (AMD EPYC, Intel Xeon).", "optB88-vdW single point on a slab in our DFT code, with a search for lower electronic states, 9 runs (64 to 100 atoms): 148 to 277 s each on 16 vCPUs (AMD EPYC, Intel Xeon).", "RPBE single point on a slab in our DFT code, with a search for lower electronic states, 9 runs (64 to 100 atoms): 108 to 413 s each on 16 vCPUs (AMD EPYC, Intel Xeon).", "rev-vdW-DF2 force constants of an adsorbate by finite differences in our DFT code, 9 runs (68 to 104 atoms): 443 to 1,520 s each on 16 vCPUs (AMD EPYC, Intel Xeon).", "rev-vdW-DF2 single point on a slab in our DFT code, with a search for lower electronic states (104 atoms): 96 s on 32 vCPUs (AMD EPYC).", "r²SCAN+rVV10 single point on a slab in our DFT code, with a search for lower electronic states (104 atoms): 266 s on 32 vCPUs (AMD EPYC).", "optB88-vdW single point on a slab in our DFT code, with a search for lower electronic states (104 atoms): 108 s on 32 vCPUs (AMD EPYC).", "RPBE single point on a slab in our DFT code, with a search for lower electronic states (104 atoms): 88 s on 32 vCPUs (AMD EPYC)."]}